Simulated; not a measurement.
{"formula": "TaNbCTe2", "space_group": "P3m1", "property": "relaxed structure and formation energy", "method": {"name": "r²SCAN+rVV10", "program": "dft", "known_error": "On layered crystals in our tests, it missed measured formation enthalpies by 0.08 eV per atom and volumes by 1.9% on average. Its competing phases and elements may have used any of our builds. Put on one zero, their energies agreed within 0.13 meV per atom in nine of ten, but about one magnetic run in fifty ended in another state."}, "notes": ["A learned potential took the relaxation's first steps, and DFT finished it. No distortion of lower symmetry was looked for, except any that an order of spins or orbitals brings, so the crystal may be unstable against one.", "The values with spin–orbit coupling rest on a further run, with no atom moved. All the others leave it out.", "The hull is built from a list of measured and predicted phases of these elements, in the same method. Most of those were relaxed by a learned potential and then loosely by DFT, which in a few left the potential's cell as it was.", "In our tests the cohesive energies of 22 transition metals missed by 0.4 eV per atom on average, and a compound carries its elements' errors in proportion.", "The states at the Fermi level are averaged over about 0.1 eV.", "A label such as Te1 counts that element's sites, in the structure's order.", "Our list of phases has no other structure of this formula, so none was compared."], "values": {"formation_energy_eV_per_atom": -0.591, "energy_above_hull_meV_per_atom": 25, "cohesive_energy_eV_per_atom": 6.16, "band_gap_eV": 0.0, "states_at_fermi_level_per_eV_per_atom": 0.18, "unenhanced_sommerfeld_coefficient_mJ_per_K2_per_mol_of_atoms": 0.42, "density_g_per_cm3": 9.08, "volume_Å3_per_atom": 19.79, "magnetic_order": "none", "formation_energy_with_spin_orbit_eV_per_atom": -0.586, "band_gap_with_spin_orbit_eV": 0.0, "states_at_fermi_level_with_spin_orbit_per_eV_per_atom": 0.18, "dimensions_of_bonding": 2, "is_polar": true, "nearest_neighbours_Å": {"Ta–C": 2.24, "Nb–C": 2.28, "Nb–Te": 2.82, "Ta–Te": 2.82}, "neighbours": {"Ta": "3 C at 2.24 Å, 3 Te at 2.82 Å and 3 Nb at 2.96 Å [TaC₃Te₃ octahedron, angles 75 to 99°]", "Nb": "3 C at 2.28 Å, 3 Te at 2.82 Å and 3 Ta at 2.96 Å [NbC₃Te₃ octahedron, angles 75 to 97°]", "C": "3 Ta at 2.24 Å and 3 Nb at 2.28 Å", "Te1": "3 Nb at 2.82 Å", "Te2": "3 Ta at 2.82 Å"}, "shortest_distances_of_other_pairs_Å": {"Ta–Ta": 3.42, "Nb–Nb": 3.42}, "lowest_mixture_of_other_formulas": [{"formula": "NbTe2", "space_group": "C2/m", "share_of_atoms": 0.6, "formation_energy_eV_per_atom": -0.547, "structure_is_from": "the Materials Project"}, {"formula": "TaC", "space_group": "Fm-3m", "share_of_atoms": 0.4, "formation_energy_eV_per_atom": -0.721, "structure_is_from": "the Materials Project"}], "energy_above_that_mixture_meV_per_atom": 25}, "structure": {"cell": {"a": 3.419, "c": 9.775}, "sites": [["Ta", "1a", 0, 0, 0], ["Nb", "1b", "1/3", "2/3", 0.2261], ["C", "1c", "2/3", "1/3", 0.1091], ["Te", "1a", 0, 0, 0.4326], ["Te", "1b", "1/3", "2/3", 0.7943]], "relaxed_in": "r²SCAN+rVV10", "before_relaxation": {"source": "a calculated one from the Open Quantum Materials Database", "space_group": "P3m1", "cell": {"a": 3.425, "c": 10.332}, "sites": [["Ta", "1a", 0, 0, 0], ["Nb", "1b", "1/3", "2/3", 0.2168], ["C", "1c", "2/3", "1/3", 0.1041], ["Te", "1a", 0, 0, 0.4142], ["Te", "1b", "1/3", "2/3", 0.8026]]}}, "notes_on_the_results": {"notes": ["Through its 3 C and 3 Te, Ta shares edges with 6 Ta and 3 Nb, and corners with 3 Nb. Through its 3 C and 3 Te, Nb shares edges with 3 Ta and 6 Nb, and corners with 3 Ta.", "The strongest bonds, judged by their lengths, form layers, and the shortest contact between those is Te–Te at 4.05 Å.", "The formation energy is relative to bcc Ta, bcc Nb, graphite and trigonal Te.", "No lower state came from starting with parallel or opposed spins.", "It has no gap, as the valence and conduction bands overlap, by at least 0.50 eV.", "With spin–orbit coupling it has no gap, as the valence and conduction bands overlap by at least 0.53 eV. Without it there is none, as they overlap by at least 0.50 eV. The two overlaps come from different k-points, so a change in them needn't all be the coupling's."]}, "run_times": {"relaxation_and_ground_state": ["The learned potential PET-MAD, first guess at the structure, which DFT may not use (5 atoms): 16 s on 4 vCPUs (AMD EPYC).", "r²SCAN+rVV10 single point, 6 runs: from 7 s (5 atoms, 400 k-points, light settings) to 21 s (10 atoms, 200 k-points, spin-polarised, light settings) on 4 vCPUs (AMD EPYC), summing to 77 s.", "r²SCAN+rVV10 single point, 2 runs (10 atoms, 200 k-points, spin-polarised, light settings): 13 to 14 s each on 16 vCPUs (AMD EPYC).", "r²SCAN+rVV10 relaxation, 2 runs (5 atoms): 10 s (484 k-points, 8 steps) and 12 s (900 k-points, 7 steps) on 16 vCPUs (AMD EPYC).", "r²SCAN+rVV10 single point with band energies, 2 runs (5 atoms, 576 k-points): 8 s (bands at 267 k-points) and 17 s (bands at 848 k-points) on 16 vCPUs (AMD EPYC).", "r²SCAN+rVV10 single point with band energies, 2 runs (5 atoms, 576 k-points): 9 s (bands at 23 k-points) and 11 s (bands at 19 k-points) on 4 vCPUs (AMD EPYC).", "r²SCAN+rVV10 single point with density of states (5 atoms, 225 k-points, 1,800-point k-mesh for the density of states): 14 s on 4 vCPUs (AMD EPYC).", "r²SCAN+rVV10+SOC single point with density of states (5 atoms, 225 k-points, 1,800-point k-mesh for the density of states): 16 s on 16 vCPUs (AMD EPYC).", "r²SCAN+rVV10+SOC single point with band energies (5 atoms, 225 k-points, bands at 11 k-points): 14 s on 4 vCPUs (AMD EPYC).", "Together these used 33 vCPU-minutes."]}}